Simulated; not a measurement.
{"formula": "MnTe", "space_group": "Fm-3m", "property": "phonon spectrum", "method": {"name": "harmonic phonons by finite displacements in r²SCAN+rVV10", "program": "The DFT code for the forces and phonopy 4.13 for the interpolation, with our own scripts for the force constants and sums", "known_error": "In our tests of r²SCAN on magnetic insulators, mostly with a U, the highest optical frequency at Γ, without any longitudinal shift, was typically 1% from the measured one and at worst 35% (17 crystals), and the entropy, which lacks the spins' part, up to 22% too low (4)."}, "notes": ["The force constants are from frozen waves at 8 distinct wavevectors, on a superlattice that is at least 11 Å across.", "Its magnetic state has less symmetry than its space group, as has any distortion that comes with it, which can split modes, and where it makes two kinds of one named point, the softer is listed.", "The LO–TO splitting is from Born charges and ε∞ found by perturbation theory with PBEsol+U, on the crystal as relaxed in PBEsol+U, with a U of 3.9 eV on Mn, so the longitudinal modes and the highest frequency are less sure than the rest.", "The optical frequencies at Γ are without the shift of the longitudinal modes.", "The sums over the modes are given whether or not the crystal survives to each temperature, and leave out anharmonicity, thermal expansion and the spins' part.", "An instability between the calculated wavevectors could be missed, as could a weak one to a uniform strain.", "The Debye temperature is that of a Debye spectrum with the same mean frequency, and can lie far from the usual one, which rests on the sound waves.", "The dispersion's lines are in the reciprocal axes of the conventional cell, and run from Γ up to the wave that doubles the primitive cell. A point with * is interpolated, which is least sure for the lowest branches, and can make a real mode imaginary. At ζ = 0 the longitudinal modes have their shift for that direction. The moments make some equivalent directions unlike. Each line is only one of those, and its indices don't say which.", "The values leave out spin–orbit coupling.", "The remaining notes are on the crystal's structure and ground state.", "A real form can lie above another if it is made at high pressure or temperature. DFT can also misrank two forms, as r²SCAN puts rutile above anatase, and hcp Co above bcc.", "Without a U, the gap in r²SCAN+rVV10 of a compound with moments on an open d shell can be several times too narrow.", "With spin–orbit coupling a gap in r²SCAN+rVV10 is usually too narrow, so it needn't be nearer the real one than the gap without.", "r²SCAN+rVV10 can choose the wrong magnetic order, or give one to a crystal that really has none."], "structure": {"cell": {"a": 5.793}, "sites": [["Mn", "4a", 0, 0, 0], ["Te", "4b", 0.5, 0.5, 0.5]], "relaxed_in": "r²SCAN+rVV10", "starting_structure": "a calculated one from the Materials Project"}, "values": {"has_imaginary_modes": false, "highest_frequency_cm-1": 191, "optical_frequencies_at_gamma_cm-1": [115, 115, 135], "highest_longitudinal_frequency_at_gamma_cm-1": 191, "frequencies_at_zone_boundary_cm-1": {"X": [30, 40, 63, 126, 139, 151], "L": [71, 71, 112, 112, 132, 175]}, "dispersion_cm-1": {"(ζ, 0, 0)": {"ζ = 0": [0, 0, 0, 115, 127, 183], "ζ = 1/4*": [27, 27, 60, 116, 129, 172], "ζ = 1/2": [42, 42, 106, 120, 134, 141], "ζ = 3/4*": [41, 43, 90, 124, 136, 143], "ζ = 1": [30, 40, 63, 126, 139, 151]}, "(ζ, ζ, 0)": {"ζ = 0": [0, 0, 0, 115, 121, 188], "ζ = 1/4*": [41, 46, 74, 112, 123, 178], "ζ = 1/2": [60, 74, 112, 118, 133, 153], "ζ = 3/4*": [58, 63, 89, 121, 141, 149], "ζ = 1": [30, 40, 63, 126, 139, 151]}, "(ζ, ζ, ζ)": {"ζ = 0": [0, 0, 0, 115, 132, 179], "ζ = 1/8*": [29, 32, 47, 114, 126, 177], "ζ = 1/4*": [53, 58, 89, 113, 115, 175], "ζ = 3/8*": [68, 72, 113, 115, 120, 178], "ζ = 1/2": [74, 75, 115, 116, 130, 180]}}, "density_of_states": {"bin_width_cm-1": 10, "percent_of_modes": [0, 0, 0, 1, 4, 7, 9, 12, 3, 4, 7, 10, 13, 12, 7, 4, 3, 2, 0, 0]}, "mean_frequency_cm-1": 105, "mean_frequency_by_element_cm-1": {"Mn": 116, "Te": 94}, "debye_temperature_of_the_mean_frequency_K": 202, "widest_gap_cm-1": 0, "zero_point_energy_meV_per_atom": 19.6, "vibrational_free_energy_meV_per_atom": {"50 K": 18, "100 K": 12, "200 K": -17, "298 K": -57, "600 K": -224, "1000 K": -507}, "vibrational_entropy_J_per_K_mol_atoms": {"50 K": 7.1, "100 K": 18.9, "200 K": 34.4, "298 K": 44.0, "600 K": 61.2, "1000 K": 73.9}, "isochoric_heat_capacity_J_per_K_mol_atoms": {"50 K": 12.7, "100 K": 20.4, "200 K": 23.7, "298 K": 24.4, "600 K": 24.8, "1000 K": 24.9}, "isochoric_specific_heat_at_298_K_J_per_g_K": 0.267, "mean_on_site_force_constant_N_per_m": {"Mn": 48, "Te": 75}, "rms_displacement_along_one_axis_at_298_K_Å": {"Mn": 0.127, "Te": 0.103}, "rms_displacement_along_one_axis_at_0_K_Å": {"Mn": 0.055, "Te": 0.04}}, "measured": ["Measured on MnTe (P63/mmc): Debye temperature 166 K (calorimetric, from heat capacity at 80 to 100 K).", "Measured on MnTe (hexagonal, P63/mmc): Debye temperature 160 K.", "Measured on MnTe (P63/mmc): heat capacity 17.4 cal/(mol K) (298 K).", "Measured on MnTe (P63/mmc): heat capacity 18.38 cal/(mol K) (polycrystal, 304.5 K, near the magnetic heat capacity maximum, calorimetry).", "Measured on MnTe (F-43m): highest zone-centre phonon 190 cm⁻¹ (film, 17 K, Raman scattering).", "Measured on MnTe (P63/mmc): standard entropy 46.9 J/(K·mol of atoms) (298 K).", "Measured on MnTe (P63/mmc): standard entropy 22.4 cal/(mol K), or 46.9 J/(K·mol of atoms) (polycrystal, 298.1 K, heat capacity extrapolated below 54 K, low-temperature calorimetry)."], "ground_state": {"method": "r²SCAN+rVV10", "program": "dft", "energy_above_hull_meV_per_atom": 57, "magnetic_order": "antiferromagnetic"}, "notes_on_the_results": {"notes": ["The zone's boundary is listed only where a wave doubles the cell. The softest mode there has 51% of its kinetic energy on Te and 49% on Mn, and moves the atoms mostly across the wavevector. Mn moves furthest.", "The spectrum has no gap wider than 6 cm⁻¹.", "The forces are those of its calculated antiferromagnetic order at 0 K.", "The remaining notes are on the crystal's structure and ground state.", "The crystal lies 57 meV per atom above another structure of this formula, one from our own calculations in space group P4/nmm.", "Another structure of this formula, a measured one (COD 1537607) in space group P6_3/mmc, lies 45 meV per atom below the crystal."]}, "run_times": {"this_property": ["r²SCAN+rVV10 single point (4 atoms, 512 k-points, spin-polarised): 15 s on 4 vCPUs (AMD EPYC).", "r²SCAN+rVV10 single point, 19 runs (spin-polarised): from 11 s (4 atoms, 512 k-points) to 58 s (16 atoms, 128 k-points) on 16 vCPUs (AMD EPYC), summing to 8.7 min.", "PBEsol+U single point, 6 runs (4 atoms, spin-polarised): from 5 s (108 k-points) to 8 s (500 k-points) on 4 vCPUs (AMD EPYC), summing to 38 s.", "PBEsol+U search for the lowest filling of the orbitals, 2 runs (4 atoms, 36 k-points, spin-polarised, light settings): 4 s each on 4 vCPUs (AMD EPYC).", "PBEsol+U relaxation (4 atoms, 196 k-points, spin-polarised, 4 steps): 8 s on 4 vCPUs (AMD EPYC).", "PBEsol+U single point with band energies, 3 runs (4 atoms, 500 k-points, spin-polarised): from 10 s (bands at 19 k-points) to 18 s (bands at 151 k-points) on 4 vCPUs (AMD EPYC), summing to 39 s.", "PBEsol+U DFPT permittivity and Born charges with their ground state (4 atoms, 256 k-points, 864-point k-mesh for the field's response in a reduced basis, 2,592-point k-mesh for the sum of the electric susceptibility, spin-polarised): 2.2 min on 16 vCPUs (AMD EPYC).", "phonopy, phonon spectrum and thermal properties from given force constants (2 atoms): 3 s on 4 vCPUs (AMD EPYC).", "phonopy, phonon density of states from given force constants (2 atoms): 2 s on 4 vCPUs (AMD EPYC).", "phonopy, phonon dispersion from given force constants (2 atoms): 2 s on 4 vCPUs (AMD EPYC).", "Together these used 3.0 vCPU-hours."]}}